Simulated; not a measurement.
{"formula": "YScO3", "space_group": "Imma", "property": "phonon spectrum", "method": {"name": "harmonic phonons by finite displacements in r²SCAN", "program": "Our DFT code for the forces and phonopy 4.13 for the interpolation, with our own scripts for the force constants and sums", "known_error": "In our tests of r²SCAN, 11 of 136 crystals with a measured structure had an imaginary mode, and in 7 crystals whose lowest mode was at 20i to 73i cm⁻¹, VASP's lay within 9 cm⁻¹ of it."}, "notes": ["The force constants are from frozen waves at 12 distinct wavevectors, on a superlattice that is at least 15 Å across.", "The LO–TO splitting is from Born charges and ε∞ found by perturbation theory in our DFT code with r²SCAN.", "The optical frequencies at Γ are without the shift of the longitudinal modes.", "The zone's boundary is listed only where a wave doubles the cell.", "The dispersion's lines are in the reciprocal axes of the conventional cell, and run from Γ up to the wave that doubles the primitive cell. At ζ = 0 the longitudinal modes have their shift for that direction.", "A negative frequency is an imaginary one.", "Wavevectors q are in the reciprocal axes of the conventional cell. After ≡ comes the shortest equivalent one.", "The remaining notes are on the crystal's structure and ground state.", "The gap in r²SCAN is typically 20 to 30% too narrow, by our tests."], "caution": "Some of these results are doubtful; see the notes after them.", "values": {"has_imaginary_modes": true, "most_imaginary_frequency_cm-1": -151, "most_imaginary_at": "q = (0, 0, 1) ≡ (0, 1, 0)", "highest_frequency_cm-1": 725, "optical_frequencies_at_gamma_cm-1": [-101, 124, 185, 195, 205, 218, 251, 255, 259, 294, 299, 306, 317, 365, 381, 413, 414, 429, 432, 437, 440, 465, 484, 525, 540, 583, 704], "highest_longitudinal_frequency_at_gamma_cm-1": 725, "frequencies_at_zone_boundary_cm-1": {"q = (0, 0, 1) ≡ (0, 1, 0)": [-151, 91, 99, 154, 156, 165, 171, 187, 196, 226, 233, 262, 279, 309, 317, 325, 359, 389, 399, 400, 408, 445, 456, 519, 537, 547, 565, 572, 574, 720], "q = (0, 1/2, 1/2)": [-78, -52, 116, 127, 135, 147, 173, 198, 229, 256, 263, 266, 302, 308, 327, 336, 353, 373, 378, 380, 413, 416, 436, 474, 531, 537, 542, 572, 700, 704], "q = (1/2, 1/2, 0)": [68, 68, 105, 105, 165, 165, 196, 196, 255, 255, 277, 277, 315, 315, 349, 349, 361, 361, 376, 376, 430, 430, 462, 462, 502, 502, 557, 557, 694, 694], "q = (1/2, 0, 1/2)": [81, 82, 110, 138, 153, 161, 170, 174, 238, 240, 261, 268, 304, 305, 319, 342, 349, 357, 383, 404, 408, 446, 449, 459, 524, 529, 535, 595, 665, 689]}, "dispersion_cm-1": {"(ζ, 0, 0)": {"ζ = 0": [0, 0, 0, 72, 124, 185, 195, 205, 218, 251, 259, 261, 294, 299, 306, 365, 381, 413, 414, 423, 429, 432, 437, 440, 465, 484, 540, 583, 704, 708], "ζ = 1/2": [56, 107, 115, 132, 138, 173, 188, 189, 215, 257, 262, 297, 307, 319, 329, 336, 362, 373, 391, 397, 413, 442, 450, 453, 503, 516, 551, 566, 670, 715], "ζ = 1": [-151, 91, 99, 154, 156, 165, 171, 187, 196, 226, 233, 262, 279, 309, 317, 325, 359, 389, 399, 400, 408, 445, 456, 519, 537, 547, 565, 572, 574, 720]}, "(0, ζ, 0)": {"ζ = 0": [-101, 0, 0, 0, 124, 185, 195, 213, 218, 255, 259, 294, 299, 306, 317, 365, 381, 386, 413, 429, 432, 437, 440, 465, 484, 525, 540, 583, 629, 704], "ζ = 1/2": [-129, 79, 103, 109, 121, 166, 182, 213, 228, 242, 245, 257, 263, 317, 339, 353, 369, 388, 396, 401, 408, 435, 459, 513, 519, 521, 544, 573, 614, 713], "ζ = 1": [-151, 91, 99, 154, 156, 165, 171, 187, 196, 226, 233, 262, 279, 309, 317, 325, 359, 389, 399, 400, 408, 445, 456, 519, 537, 547, 565, 572, 574, 720]}, "(0, 0, ζ)": {"ζ = 0": [-101, 0, 0, 0, 124, 185, 195, 205, 218, 251, 255, 264, 294, 304, 306, 317, 381, 413, 414, 429, 432, 437, 440, 459, 484, 525, 540, 543, 704, 725], "ζ = 1/2": [-78, -50, 107, 122, 132, 165, 177, 192, 213, 231, 276, 280, 286, 322, 323, 325, 332, 370, 384, 387, 420, 421, 438, 473, 530, 535, 538, 582, 681, 723], "ζ = 1": [-151, 91, 99, 154, 156, 165, 171, 187, 196, 226, 233, 262, 279, 309, 317, 325, 359, 389, 399, 400, 408, 445, 456, 519, 537, 547, 565, 572, 574, 720]}}, "density_of_states": {"bin_width_cm-1": 40, "percent_of_modes": [0, 3, 6, 8, 6, 6, 9, 7, 9, 9, 8, 6, 3, 7, 3, 0, 2, 5, 0], "percent_imaginary": 1.8}, "mean_frequency_cm-1": null, "zero_point_energy_meV_per_atom": null, "vibrational_entropy_J_per_K_mol_atoms": null, "isochoric_heat_capacity_J_per_K_mol_atoms": null}, "structure": {"cell": {"a": 5.605, "b": 8.101, "c": 5.509}, "sites": [["Y", "4e", 0, 0.25, 0.4657], ["Sc", "4a", 0, 0, 0], ["O", "4e", 0, 0.25, 0.8648], ["O", "8g", 0.25, 0.0775, 0.25]], "relaxed_in": "r²SCAN", "starting_structure": "a calculated one from the Alexandria database"}, "ground_state": {"method": "r²SCAN", "program": "our DFT code", "energy_above_hull_meV_per_atom": 83, "magnetic_order": "none"}, "notes_on_the_results": {"notes": ["There are imaginary modes at 7 of the 12 wavevectors that were calculated. The lowest calculated mode is 151i cm⁻¹ at the zone-boundary point q = (0, 0, 1) ≡ (0, 1, 0). It has 60% of its kinetic energy on O and 40% on Y, and moves the atoms mostly along a. O moves furthest. So the crystal would distort at 0 K, unless zero-point motion prevents it. Heat can make such a structure stable, which harmonic phonons can't show.", "The sums over the modes don't count as values, since they need every mode to be real. With every imaginary mode, which is 1.8% of all, taken as a real one of the same size, the sums over the zone give a mean frequency of 338 cm⁻¹, a zero-point energy of 62.9 meV per atom, and at 298 K an entropy of 19.9 and a heat capacity of 19.6 J/(K·mol of atoms).", "The remaining notes are on the crystal's structure and ground state.", "Another structure of this formula, one from the Materials Project in space group Pnma, lies 67 meV per atom below the crystal."]}, "run_times": {"this_property": ["Our DFT code, r²SCAN single point, 46 runs: from 9 s (10 atoms, 4×4×4 k-mesh) to 31 s (20 atoms, 32 k-points) on 4 vCPUs (AMD EPYC), summing to 17 min.", "Our DFT code, r²SCAN single point, 52 runs (40 atoms, 16 k-points): 13 to 20 s each on 16 vCPUs, summing to 13 min.", "Our DFT code, r²SCAN DFPT permittivity and Born charges with their ground state (10 atoms, 72 k-points, further k-points of its own for the field's response): 8 s on 16 vCPUs (AMD EPYC).", "phonopy, phonon spectrum and thermal properties from given force constants (10 atoms): 6 s on 4 vCPUs (AMD EPYC).", "phonopy, phonon density of states from given force constants (10 atoms): 4 s on 4 vCPUs (AMD EPYC).", "phonopy, phonon dispersion from given force constants (10 atoms): 2 s on 4 vCPUs (AMD EPYC).", "Together these used 4.8 vCPU-hours."]}}